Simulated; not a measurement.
{"formula": "Ba2InSbAs", "space_group": "P2_1/m", "property": "Mössbauer parameters", "of": {"nucleus": "121Sb"}, "method": {"name": "r²SCAN+rVV10", "program": "dft", "known_error": "In our tests its isomer shifts missed 16 measured ones by 0.5 mm/s on average, and its quadrupole couplings missed 83 measured ones of various elements, three of them Sb's, by 10% in the median."}, "notes": ["The parameters are for atoms at rest. Velocities are for the γ ray of 37.13 keV. The coupling is eQVzz, for the ground level's tabulated quadrupole moment Q of −543 mb (Stone, IAEA, INDC(NDS)-0833, 2021).", "The isomer shift is against InSb, from the density at the nucleus by a straight line that is fitted to the measured shifts of 16 sites. In our tests that line put InSb itself at +0.47 mm/s, and not at zero. How well it ranks similar crystals hasn't been tested.", "Spin–orbit coupling is left out, which can move the gradients at and beside In and Sb. In our tests it moved some heavy elements' by next to nothing, and Bi's in Bi₂Se₃ by over half."], "structure": {"cell": {"a": 8.29, "b": 4.619, "c": 10.133, "beta": 110.36}, "sites": [["Ba", "2e", 0.1478, 0.25, 0.3883], ["Ba", "2e", 0.2499, 0.25, 0.9811], ["In", "2e", 0.5146, 0.25, 0.676], ["Sb", "2e", 0.6861, 0.25, 0.2816], ["As", "2e", 0.839, 0.25, 0.8291]], "relaxed_in": "r²SCAN+rVV10", "starting_structure": "a calculated one from the Alexandria database"}, "values": {"sites": {"Sb": {"isomer_shift_mm_per_s": 0.32, "quadrupole_coupling_mm_per_s": 7.6, "Vzz_1e21_V_per_m2": -17.3, "asymmetry": 0.67, "Vzz_axis": "at 84° to its shortest bond (to In)"}}}, "ground_state": {"method": "r²SCAN+rVV10", "program": "dft", "energy_above_hull_meV_per_atom": 93, "magnetic_order": "none"}, "notes_on_the_results": {"notes": ["By Löwdin's projections, Sb's valence shell holds 1.55 s and 3.74 p electrons, of which the p orbital along the axis of Vzz holds 1.41 electrons, and the two across it 1.17 each on average. These counts move charge from anions to cations, so they compare only between sites with like neighbours, and to about 0.03 electron. In our tests such counts followed large changes of a gradient, but not always those of about 10%. In a few test crystals an s electron was worth about −19 mm/s of shift, and a p electron +1."]}, "run_times": {"this_property": ["r²SCAN+rVV10 single point with electric field gradients, 2 runs (10 atoms): 29 s (540 k-points) and 55 s (1,120 k-points) on 16 vCPUs (AMD EPYC).", "r²SCAN+rVV10 single point (10 atoms, 270 k-points): 25 s on 16 vCPUs (AMD EPYC).", "Together these used 29 vCPU-minutes."]}}